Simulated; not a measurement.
{"formula": "Cu2TiIn", "space_group": "Fm-3m", "property": "electron–phonon coupling and superconductivity", "method": {"name": "Harmonic phonons and their coupling to the electrons by linear response in r²SCAN, without spin–orbit coupling, and then the isotropic Eliashberg equations, with an assumed μ* of 0.13, the conventional value (arXiv:cond-mat/9604124), which we take at the phonons' root mean square energy", "program": "dft", "known_error": "In our tests on 39 superconductors it gave 0.3 to 5.5 times the measured transition temperature, and typically 1.3 times, on 20 its λ was typically 1.5 times the value inferred from experiment, and a few metals that hardly superconduct, or don't, got transitions of up to 12 K."}, "notes": ["The mesh of phonons stands for a supercell 13 Å wide. The electrons' smearing of 0.4 eV, with which the phonons were calculated, can hide a weak charge-density wave. For the sums over the Fermi surface, the phonons and their coupling were interpolated onto a much denser mesh.", "A transition temperature of zero means that none was found down to 0.1 K."], "caution": "Some of these results are doubtful; see the notes after them.", "structure": {"cell": {"a": 6.198}, "sites": [["Cu", "8c", 0.25, 0.25, 0.25], ["Ti", "4a", 0, 0, 0], ["In", "4b", 0.5, 0.5, 0.5]], "relaxed_in": "r²SCAN", "starting_structure": "a measured one from the Crystallography Open Database"}, "values": {"electron_phonon_coupling_lambda": 0.28, "lambda_by_the_element_that_moves": {"Cu": 0.14, "Ti": 0.06, "In": 0.07}, "three_lowest_branches_share_of_lambda_percent": 46, "most_strongly_coupled_share_of_the_zone_that_gives_half_of_lambda_percent": 38, "superconducting_temperature_K": 0.0, "superconducting_temperature_at_other_mu_star_K": {"0.10": 0, "0.16": 0}, "superconducting_temperature_anisotropic_K": 0.0, "sommerfeld_coefficient_with_phonon_enhancement_mJ_per_K2_per_mol_of_formula_units": 5.5, "states_of_both_spins_at_fermi_level_per_eV_per_atom": 0.46, "plasma_energy_eV": 4.5, "root_mean_square_fermi_speed_1e6_m_per_s": 0.5, "coupling_weighted_logarithmic_mean_phonon_energy_meV": 14, "coupling_weighted_root_mean_square_phonon_energy_meV": 18, "lambda_times_mean_square_phonon_energy_meV2": 90, "phonon_energy_below_which_half_of_lambda_lies_meV": 14, "highest_phonon_energy_meV": 31}, "ground_state": {"method": "r²SCAN", "program": "dft", "energy_above_hull_meV_per_atom": 3, "magnetic_order": "none"}, "notes_on_the_results": {"notes": ["With an eighth of the points on the mesh for the Fermi surface, λ comes out 1% lower. The full mesh's density of states is within 3% of the converged one. The phonons' own mesh wasn't refined. The phonons were calculated directly at none of the wavevectors that would double the primitive cell, so an instability there could be missed."]}, "run_times": {"this_property": ["r²SCAN single point (4 atoms, 6×6×6 k-mesh): 3 s on 4 vCPUs (Intel Xeon 6975P-C).", "r²SCAN relaxation (4 atoms, 9×9×9 k-mesh, 2 steps): 4 s on 4 vCPUs (Intel Xeon 6975P-C).", "r²SCAN relaxation (4 atoms, 15×15×15 k-mesh, 2 steps): 17 s on 16 vCPUs (Intel Xeon).", "r²SCAN DFPT electron–phonon coupling with its ground state, Boltzmann resistivity and Eliashberg equations (4 atoms, 9×9×9 k-mesh, 3×3×3 q-mesh, 22×22×22 fine k- and q-mesh): 8.0 min on 16 vCPUs (AMD EPYC).", "Together these used 2.2 vCPU-hours."]}}